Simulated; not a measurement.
{"formula": "Rb2Pu2Br7", "space_group": "Cmmm", "property": "orbital make-up of the electronic states", "method": {"name": "r²SCAN+U (U = 1 eV on Pu), with Löwdin's projections of the states", "program": "dft", "known_error": "We haven't tested it with a U on an f shell, and without a U another choice of orbitals often changes a share by 10 to 60% of itself, and typically moves a centre by 0.1 eV, or by 0.3 for an early metal's d and 0.7 for a metal's p."}, "notes": ["The DFT code projects the states on free atoms' orbitals, made orthogonal by Löwdin's method, and our own script averages over energy, so counts and shares are approximate.", "A shell's centre is the mean energy of the middle 80% of its filled states, over all its element's atoms, and its marks are the means around their 10% and 90% points. Its count includes its share of the bonds, so a formally empty shell has one too.", "Energies are from the Fermi level, and states are counted down to −12 eV, or −17 for Rb 4p, Pu 6d and Br 4p. A shell may have gaps between its marks, so its centre is a mean and needn't be a level. Weight in a distant band can pull a mark far out, and the centre too.", "The U lowers the filled states of the shell that it acts on and raises the empty ones, so these figures depend on its size.", "In reality the 5f states of Pu are much changed by spin–orbit coupling and by correlation, which are left out, so their figures are only a rough guide.", "Densities of states are of both spins, and are converged to about 5%, except beside narrow peaks and in dips. Those at the Fermi level are averaged over about 0.1 eV, so beside a steep edge they take in its tail.", "The empty d shell of Rb isn't projected on, though those of Ca, Sr and Ba are. So the other atoms' figures take in part of that weight, and can read up to about a fifth higher than they would beside one of those three.", "The rest of the states lies in shells that aren't named, such as most elements' outer s, or in no orbital, as between the atoms. Most metals' empty p shells aren't projected on, so their neighbours' counts and shares take in part of that weight.", "The d shell of Pu is wide enough to take in part of the neighbours' states, so its weight in the filled states and at the Fermi level can be too high.", "These states are calculated without spin–orbit coupling, which would split Br 4p and Rb 4p.", "The remaining notes are on the crystal's structure and ground state.", "In our tests, r²SCAN+U put plutonium's dihalides, Pu₂Cl₅ and Pu₂Br₅ 40 to 110 meV per atom below mixtures of the metal and the trihalide. That is doubtful, since a study of the phase diagram of Pu and PuCl₃ found no lower chloride (Los Alamos report LADC-5728).", "The ground state's moments on plutonium are the spins alone, without the orbital moments that spin–orbit coupling brings. The real moments on plutonium, and their order, may be quite different, and in many such metals they vanish.", "r²SCAN+U can choose the wrong magnetic order, or give one to a crystal that really has none."], "caution": "The crystal's structure or ground state is in some doubt; see the notes after the results.", "values": {"filled_shells": {"Rb 4p": {"electrons_per_atom": 6.0, "centre_eV": -12.47, "lower_mark_eV": -12.6, "upper_mark_eV": -12.4}, "Pu 6d": {"electrons_per_atom": 1.5, "centre_eV": null, "lower_mark_eV": null, "upper_mark_eV": -4.0}, "Pu 5f": {"electrons_per_atom": 5.6, "centre_eV": -1.39, "lower_mark_eV": -2.2, "upper_mark_eV": -0.6}, "Br 4p": {"electrons_per_atom": 5.5, "centre_eV": -4.26, "lower_mark_eV": -5.2, "upper_mark_eV": -3.3}}, "states_at_the_fermi_level_per_eV_per_atom": 0.8, "mean_states_per_eV_per_atom_in_ranges_from_the_fermi_level": {"−1.5 to 0 eV": 0.32, "−0.3 to 0 eV": 0.31, "0 to 0.3 eV": 0.3, "0 to 1.5 eV": 0.19}, "shares_at_the_fermi_level_percent": {"Pu 5f": 96, "Br 4p": 2, "Pu 6d": 1, "the rest": 1}, "states_at_the_fermi_level_per_eV_per_atom_of_its_element": {"Pu 6d": 0.039, "Pu 5f": 4.23, "Br 4p": 0.031}}, "structure": {"cell": {"a": 9.524, "b": 11.162, "c": 7.837}, "sites": [["Rb", "4g", 0.2688, 0, 0], ["Pu", "4j", 0, 0.2201, 0.5], ["Br", "2c", 0.5, 0, 0.5], ["Br", "4k", 0, 0, 0.2744], ["Br", "8m", 0.25, 0.25, 0.2614]], "relaxed_in": "r²SCAN+U (U = 1 eV on Pu)", "starting_structure": "a calculated one from the Alexandria database"}, "ground_state": {"method": "r²SCAN+U", "program": "dft", "energy_above_hull_meV_per_atom": 20, "magnetic_order": "ferromagnetic", "kind_of_order_is_decided_in_this_method": false}, "notes_on_the_results": {"notes": ["Part of Pu 6d lies far down, among the s bands, which pull its lower mark down to −16.4 eV, and can pull its centre too, which comes out at −6.87 eV, so neither is given as a value.", "Within 1.5 eV of the Fermi level the density of states, per eV and atom and averaged over about 0.1 eV, is highest (1.52) at −1.00 eV. It stays above half of that from −1.13 to −0.93 eV. Unaveraged, it is under 0.002, as in a gap or a very light band, from about −0.88 to −0.12 eV.", "The remaining notes are on the crystal's structure and ground state.", "The lowest calculated mixture of competing phases rests on the fitted energy of Pu, with which that metal's compounds can be off by 1 eV for each of its atoms. Alloys and other metal-rich compounds of Pu are left out in r²SCAN+U, and one of them might lower the mixture.", "The magnetic order is undecided, since the lowest states are too close to rank with confidence.", "The electrons with a U may settle in several states, and this is the lowest that a search found in this cell.", "The crystal comes out as a metal with its U, which suits insulators: a U favours moments, and an order of charges or orbitals that would open a gap can be missed."]}, "run_times": {"this_property": ["r²SCAN+U single point with density of states (11 atoms, 5×5×5 k-mesh, 9×9×9 k-mesh for the density of states, spin-polarised): 1.8 min on 16 vCPUs (Intel Xeon)."]}}